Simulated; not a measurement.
{"title": "Diffusion of Ag through MoP, by P vacancies", "series": ["Ag in conducting borides, oxides and phosphides, on a non-metal's site", "Guests in MoP, on the P site"], "method": "Plane-wave PAW DFT in our DFT code, in a neutral periodic cell of the ideal crystal, of fixed size, at 0 K, with no zero-point energy or spin–orbit coupling. The learned potential PET-OMat-S 1.0 proposed starting structures, and gives none of the values. r²SCAN relaxed them with quicker settings: a 2×2×2 k-mesh, a smearing of 0.2 eV, coarser grids, larger cores for a host's late metals, and plane waves that fade out around 390 eV. r²SCAN's energies are single points at those structures, on a 5×5×5 mesh (interpolated from a coarser one) with that cutoff at 450 eV and a search for lower electronic and magnetic states, and are extrapolated from a smearing of 0.1 eV to none. PBEsol, RPBE and optB86b-vdW gave single points on the coarse mesh, with spin only where r²SCAN has moments and with those structures stretched to each one's own lattice, and take r²SCAN's correction for the mesh.", "search": "The potential found 16 forms and tried 77 paths between them. r²SCAN then made 15 relaxations, screened the saddles that could matter by single points, and made 6 climbing-image elastic bands, from bent starts. No saddle's vibrations were calculated. The search allows one vacancy, within 5.8 Å of the guest, and at most one host atom on a wrong site, so it leaves out clusters of vacancies. This is diffusion through the perfect lattice, while in a real film grain boundaries are often much faster.", "definitions": "The migration barrier is the highest saddle of the lowest path found on which the guest can travel without end, over the defect's lowest form. The pair has to travel as a whole, so the vacancy must also get round the guest, or leave it and come back. A binding energy is positive where the two attract. The activation energies are the highest saddle over the lone guest on its site, with and without the cost of making the vacancy, and hold at low temperature while few guests are paired. But where a vacancy costs less than the binding energy, most guests on these sites are paired in equilibrium, so the one with equilibrium vacancies counts from the pair, and equals the migration barrier. Clusters aren't allowed for. A guest that prefers another sort of site has to pay that difference too. A removed host atom goes to a reservoir at either of two limits. Each is where the host meets that pure element (body-centred cubic Mo; black P) or, if that comes first, where the other element's vacancies cost nothing. Each method has its own limits, which are named as in r²SCAN. These are outer bounds, which ignore antisites, the host's other compounds and any that the guest would form. A relaxation volume is by how much the defect would swell the crystal at a fixed shape (which the bulk modulus also assumes), and directions are on the conventional cell's three axes.", "known_errors": "Against measurements, the main method's activation energies with equilibrium vacancies, taken at a pure element's chemical potential or midway between the two and not at these records' narrower limits, were 51% off on average (2.25 eV, and at worst 101% too high, for Mo in MoSi₂) for 10 cases in TiC, ZrC, NbC, NiAl, MoSi₂, TiSi₂, CoSi₂ and TiN, and 9 were too high. That misses our mark for the values. The other functionals erred alike. The cell's size and the search's limits explain a part. The rest, which wasn't tested, is probably that real samples are off stoichiometry, and diffuse by clusters of defects or along boundaries. So diffusion in a real film may be many decades faster. The barrier wasn't checked apart from the other terms. In tests, a final mesh 1.6 times as dense moved 9 barriers by 0.01 eV on average (0.4% of their size, and 0.03 eV at most), and 21 vacancies' formation energies by 0.03 eV on average (1.4% of their size, and 0.13 eV at most). Cells of twice the size moved 14 barriers by 0.09 eV on average (3.0% of their size, and 0.39 eV at most), and 12 vacancies' formation energies by 0.07 eV on average (2.3% of their size, and 0.29 eV at most). VASP in our DFT code's place moved 7 barriers by 0.01 eV on average (0.3% of their size, and 0.02 eV at most), and 4 vacancies' formation energies by 0.01 eV on average (0.3% of their size, and 0.02 eV at most). The search can miss a lower path or form. Of 53 routes that a test searched again, twice as hard and with other potentials, 4 ended with a saddle or a resting form over 0.1 eV lower, and 2 with one that much higher, by up to 23% of the barrier. Binding energies are less sure in proportion. The denser mesh moved 7 of them by 0.03 eV on average (9% of their size, and 0.06 eV at most), and the larger cells moved 10 by 0.04 eV (10%, and 0.14 eV at most).", "host": {"name": "MoP", "structure": "WC type", "space_group": "P-6m2 (187)", "r²SCAN lattice constants, Å": [3.236, 3.236, 3.181], "r²SCAN bulk modulus, GPa": 233, "supercell": "128 sites, at least 12.73 Å from their images", "formation energy, eV per atom": {"r²SCAN": -0.71, "PBEsol": -0.76, "RPBE": -0.63, "optB86b-vdW": -0.69}, "r²SCAN mean Bader charges, e": {"Mo": 0.81, "P": -0.81}, "r²SCAN chemical potentials, in eV from the pure elements'": {"Mo-rich": {"Mo": 0.0, "P": -1.41}, "P-rich": {"Mo": -1.41, "P": 0.0}}}, "values": {"migration barrier, eV": {"r²SCAN": 1.81, "PBEsol": 1.78, "RPBE": 1.68, "optB86b-vdW": 1.78}, "vacancy's formation energy, eV": {"against pure P": {"r²SCAN": 3.21, "PBEsol": 3.21, "RPBE": 2.8, "optB86b-vdW": 3.13}, "Mo-rich": {"r²SCAN": 1.79, "PBEsol": 1.69, "RPBE": 1.54, "optB86b-vdW": 1.76}, "P-rich": {"r²SCAN": 3.21, "PBEsol": 3.21, "RPBE": 2.8, "optB86b-vdW": 3.13}}, "activation energy with equilibrium vacancies, eV": {"Mo-rich": {"r²SCAN": 3.55, "PBEsol": 3.42, "RPBE": 3.16, "optB86b-vdW": 3.49}, "P-rich": {"r²SCAN": 4.96, "PBEsol": 4.95, "RPBE": 4.42, "optB86b-vdW": 4.86}}, "binding energy of the lowest pair, eV": {"r²SCAN": 0.05, "PBEsol": 0.04, "RPBE": 0.06, "optB86b-vdW": 0.04}, "activation energy at a fixed concentration of vacancies, eV": {"r²SCAN": 1.75, "PBEsol": 1.74, "RPBE": 1.62, "optB86b-vdW": 1.73}, "r²SCAN binding energy of a pair 5.6 Å apart, eV": 0.05, "the path's highest hop that moves the guest": {"in which": "the guest moves 3.04 Å", "its top over the lowest pair, eV": {"r²SCAN": 1.51, "PBEsol": 1.56, "RPBE": 1.44, "optB86b-vdW": 1.53}}, "directions": "That barrier is for travel within the (0 0 1) plane or any equivalent. A vacancy that goes further than 5.8 Å from the guest wasn't tried, and might open more directions at that barrier.", "migration barrier in all three dimensions (an upper bound), eV": {"r²SCAN": 4.15, "PBEsol": 4.5, "RPBE": 3.96, "optB86b-vdW": 4.28}, "agreement": "r²SCAN, PBEsol, RPBE and optB86b-vdW put the migration barrier from 1.68 to 1.81 eV, a spread of 7% of r²SCAN's value."}, "rates": {"about": "Each is log₁₀ of a rate in s⁻¹, as ν exp(−E/kT) with that functional's energy. ν is 9.7 THz, the frequency in a sine-shaped well of the limiting hop's r²SCAN height, length and mass. That leaves out the entropy and the number of equivalent hops, which can add two or more decades, and an error of 0.1 eV is 0.75 decades at 400 °C.", "one pair's passages over the highest saddle": {"100 °C": {"r²SCAN": -11.5, "PBEsol": -11.0, "RPBE": -9.7, "optB86b-vdW": -11.0}, "400 °C": {"r²SCAN": -0.6, "PBEsol": -0.3, "RPBE": 0.4, "optB86b-vdW": -0.3}, "800 °C": {"r²SCAN": 4.5, "PBEsol": 4.6, "RPBE": 5.1, "optB86b-vdW": 4.6}}}, "the lowest form, in r²SCAN": {"form": "The guest is on a site of P, 0.02 Å from its centre. Empty site: P (5.6 Å from the guest).", "guest's nearest atoms' distances, Å": {"Mo": [2.6, 2.6, 2.6, 2.6, 2.6, 2.6], "P": [3.09, 3.09, 3.22, 3.23, 3.25, 3.26, 3.26, 3.26]}, "guest's Bader charge, e": -0.43, "guest's Bader volume, Å³": 16.3, "guest's moment, μB": 0.0, "relaxation volume, Å³": 1.3, "atoms around the guest (x y z from it, Å)": "Mo -0.02 -2.00 1.66; Mo -0.02 -2.00 -1.66; Mo -1.74 0.98 1.66; Mo -1.74 0.98 -1.66; Mo 1.73 1.00 -1.66; Mo 1.73 1.00 1.66; P -0.01 0.00 -3.09; P -0.01 0.00 3.09; P 1.59 -2.80 0.00; P -1.64 2.78 0.00; P 3.25 0.05 0.00; P 1.67 2.80 0.00; P -1.63 -2.82 0.00; P -3.26 0.01 0.00"}, "the highest saddle, in r²SCAN": {"on a hop in which": "an atom of P moves 1.73 Å", "that atom's nearest atoms' distances, Å": {"Mo": [2.29, 2.29, 2.36, 2.36, 2.95, 2.95], "P": [2.44]}, "guest's nearest atoms' distances, Å": {"Mo": [2.59, 2.59, 2.6, 2.6, 2.62, 2.62], "P": [3.12, 3.12, 3.16, 3.23, 3.27, 3.27, 3.29]}, "guest's Bader charge, e": -0.45, "guest's Bader volume, Å³": 16.6, "guest's moment, μB": 0.0, "relaxation volume, Å³": 3.8, "atoms around the guest (x y z from it, Å)": "Mo 1.65 1.06 -1.70; Mo 1.65 1.06 1.70; Mo -0.06 -2.00 1.66; Mo -0.06 -2.00 -1.66; Mo -1.77 0.99 1.66; Mo -1.77 0.99 -1.66; P -0.07 -0.01 3.12; P -0.07 -0.01 -3.12; P 1.57 -2.75 0.00; P 1.48 2.87 0.00; P -1.67 -2.81 0.00; P -1.71 2.79 0.00; P -3.29 0.02 0.00; P 3.27 1.21 0.00"}, "path": {"about": "Energies here are r²SCAN's with the quicker settings, over form A, which is the lowest with the final ones. These hops can be repeated without end, and each round advances the guest by 2.8 Å along [1 2 0] on average.", "forms": {"A": {"energy, eV": 0.0, "form": "The guest is on a site of P, 0.02 Å from its centre. Empty site: P (5.6 Å from the guest)."}, "B": {"energy, eV": 1.56, "form": "The guest is on a site of P, 0.1 Å from its centre. Empty or shared sites: P (3.1 Å from the guest), P (5.5 Å from the guest). An atom of P (3.8 Å from the guest) lies off the sites, 2.3 Å from an atom of P."}, "C": {"energy, eV": 0.03, "form": "The guest is on a site of P, 0.1 Å from its centre. Empty site: P (3.1 Å from the guest)."}, "D": {"energy, eV": 1.08, "form": "The guest is on a site of P, 0.26 Å from its centre. Empty or shared sites: P (3.5 Å from the guest), P (3.5 Å from the guest). An atom of P (2.4 Å from the guest) lies off the sites, 2.33 Å from an atom of Mo."}}, "hops": [{"from": "A", "to": "B", "in which": "an atom of P moves 1.73 Å", "top, eV": 1.8}, {"from": "B", "to": "C", "in which": "an atom of P moves 1.65 Å", "top, eV": 1.78}, {"from": "C", "to": "D", "in which": "an atom of P moves 1.71 Å", "top, eV": 1.42}, {"from": "D", "to": "C", "in which": "an atom of P moves 1.71 Å", "top, eV": 1.42}, {"from": "C", "to": "C", "in which": "the guest moves 3.04 Å", "top, eV": 1.46}, {"from": "C", "to": "B", "in which": "an atom of P moves 1.65 Å", "top, eV": 1.78}, {"from": "B", "to": "A", "in which": "an atom of P moves 1.73 Å", "top, eV": 1.8}]}, "run_times": ["r²SCAN relaxation of the perfect supercell, in our DFT code (128 atoms): 72 s on 16 vCPUs (AMD EPYC).", "r²SCAN single points at the full cutoff, on the fine mesh with a search for lower electronic states, and on the coarse mesh, in our DFT code (128 atoms): 1,116 s on 16 vCPUs (Intel Xeon).", "single points in PBEsol, RPBE, optB86b-vdW, in our DFT code, 2 runs (127 to 128 atoms): 131 to 181 s each on 8 vCPUs (AMD EPYC).", "relaxations of a reference crystal or molecule in each functional, in our DFT code, 8 runs (1 to 8 atoms): 5 to 62 s each on 8 vCPUs (AMD EPYC, Intel Xeon).", "a search for forms and paths with the learned potential PET-OMat-S 1.0, which only proposes structures (127 atoms): 841 s on 8 vCPUs (AMD EPYC).", "a stretch of the search for the lowest path, which is many r²SCAN relaxations and elastic bands, in our DFT code (127 atoms): 146 s on one H100.", "r²SCAN single points at the full cutoff, on the fine mesh with a search for lower electronic states, and on the coarse mesh, in our DFT code, 8 runs (127 to 128 atoms): 35 to 111 s each on one H100.", "single points in PBEsol, RPBE, optB86b-vdW, in our DFT code, 2 runs (127 to 128 atoms): 12 to 60 s each on one H100.", "single points in HSE06, in our DFT code (127 atoms): 61 s on one H100.", "a search for single sites' forms with the learned potential PET-OMat-S 1.0, which only proposes structures, 2 runs (127 to 128 atoms): 42 to 295 s each on 4 vCPUs (AMD EPYC, Intel Xeon).", "r²SCAN relaxations of one site, in our DFT code, 2 runs (127 to 128 atoms): 116 to 143 s each on 8 vCPUs (AMD EPYC).", "r²SCAN single points at the full cutoff, on the fine mesh with a search for lower electronic states, and on the coarse mesh, in our DFT code (127 atoms): 394 s on 32 vCPUs (AMD EPYC)."]}